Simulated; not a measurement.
{"formula": "KIO4", "space_group": "I4_1/a", "property": "relaxed structure and ground state", "method": {"name": "PBEsol", "program": "dft", "in_general": "The crystal is relaxed with density functional theory in a plane-wave PAW code, using PBEsol, a GGA functional, with spin. DFT starts from a learned potential's guess (PET-MAD or PET-OMat) where that lies near the starting structure, and from the starting structure too where the guess goes far. A few collinear magnetic orders are tried wherever a moment survives, and the relaxation keeps the starting symmetry unless such an order lowers it. All this is at 0 K, for perfectly ordered crystals, without zero-point energy, spin–orbit coupling, a Hubbard U or long-range dispersion forces."}, "values": {"volume_Å3_per_atom": 17.17, "density_g_per_cm3": 3.71, "formation_energy_eV_per_atom": -0.736, "band_gap_eV": 2.38, "least_direct_gap_eV": 2.39, "magnetic_order": "none"}, "structure": {"origin_choice": 2, "cell": {"a": 5.753, "c": 12.447}, "sites": [["K", "4a", 0, 0.25, 0.125], ["I", "4b", 0, 0.25, 0.625], ["O", "16f", 0.1357, 0.031, 0.7052]], "relaxed_in": "PBEsol", "starting_structure": "a calculated one from the Materials Project", "before_relaxation": {"space_group": "I4_1/a", "origin_choice": 2, "cell": {"a": 5.732, "c": 12.448}, "sites": [["K", "4a", 0, 0.25, 0.125], ["I", "4b", 0, 0.25, 0.625], ["O", "16f", 0.1337, 0.0309, 0.7048]]}}, "notes_on_the_results": {"notes": ["Relaxed KIO₄: space group I4_1/a, 12 atoms in the primitive cell, 17.17 Å³ per atom, 3.71 g/cm³", "Neighbours: K has 8 O (4 at 2.77 and 4 at 2.83 Å) [KO₈ triangular dodecahedron]. I has 4 O at 1.79 Å [IO₄ tetrahedron]. O has 1 I at 1.79 Å and 2 K at 2.77 and 2.83 Å.", "Formation energy: −0.736 eV per atom, from bcc K (space group Im-3m), solid I₂ (space group Cmce) and O₂ molecules.", "Magnetism: no moments survive from a start with parallel spins.", "Band gap (PBEsol): 2.38 eV, indirect, from a point near k = (0.14, 0.19, 0.07) to Γ. At their nearest, the two edges' k-points lie 0.26 Å⁻¹ apart. The least direct gap is 2.39 eV, at Γ. Here k is in the reciprocal axes of the conventional cell."]}, "run_times": {"this_calculation": ["PBEsol single point, 2 runs (12 atoms): 7 s (200 k-points) and 15 s (4×4×4 k-mesh, spin-polarised) on 4 vCPUs (Intel Xeon).", "PBEsol relaxation (12 atoms, 4×4×4 k-mesh, 5 steps): 23 s on 4 vCPUs (Intel Xeon).", "PBEsol single point with band energies, 2 runs (12 atoms, 4×4×4 k-mesh): 4 s (bands at 13 k-points) and 10 s (bands at 63 k-points) on 4 vCPUs (Intel Xeon).", "Together these used 3.9 vCPU-minutes."]}}